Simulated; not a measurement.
{"formula": "Rh4AsP", "space_group": "R-3m", "property": "orbital make-up of the electronic states", "method": {"name": "r²SCAN, with Löwdin's projections of the states", "program": "our DFT code", "known_error": "In our tests on 61 crystals, our DFT code and VASP agreed within 0.05 eV on a centre and 1 point on a share nine times in ten, but another choice of orbitals often changes a share by 10 to 60% of itself, and typically moves a centre by 0.1 eV, or by 0.3 for an early metal's d and 0.7 for a metal's p."}, "notes": ["Our DFT code projects the states on free atoms' orbitals, made orthogonal by Löwdin's method, and our own script averages over energy, so counts and shares are approximate.", "A shell's centre is the mean energy of the middle 80% of its filled states, over all its element's atoms, and its marks are the means around their 10% and 90% points. Its count includes its share of the bonds, so a formally empty shell has one too.", "Energies are from the Fermi level, and states are counted down to −12 eV, or −17 for As 4s, As 4p and P 3p. A shell may have gaps between its marks, so its centre is a mean and needn't be a level. Weight in a distant band can pull a mark far out, and the centre too.", "Densities of states are of both spins, and are converged to about 5%, except beside narrow peaks and in dips. Those at the Fermi level are averaged over about 0.1 eV, so beside a steep edge they take in its tail.", "The rest of the states lies in shells that aren't named, such as most elements' outer s, or in no orbital, as between the atoms. Most metals' empty p shells aren't projected on, so their neighbours' counts and shares take in part of that weight."], "structure": {"cell": {"a": 3.96, "c": 19.401}, "sites": [["Rh", "6c", 0, 0, 0.1278], ["Rh", "6c", 0, 0, 0.3782], ["As", "3a", 0, 0, 0], ["P", "3b", 0, 0, 0.5]], "relaxed_in": "r²SCAN", "starting_structure": "a calculated one from the Materials Project"}, "values": {"filled_shells": {"Rh 4d": {"electrons_per_atom": 8.2, "centre_eV": -2.81, "lower_mark_eV": -5.6, "upper_mark_eV": -0.9}, "As 4s": {"electrons_per_atom": 1.5, "centre_eV": -12.79, "lower_mark_eV": -13.3, "upper_mark_eV": -7.3}, "As 4p": {"electrons_per_atom": 3.3, "centre_eV": -5.49, "lower_mark_eV": -6.8, "upper_mark_eV": -2.5}, "P 3p": {"electrons_per_atom": 3.3, "centre_eV": -5.65, "lower_mark_eV": -6.9, "upper_mark_eV": -2.4}}, "states_at_the_fermi_level_per_eV_per_atom": 0.32, "mean_states_per_eV_per_atom_in_ranges_from_the_fermi_level": {"−1.5 to 0 eV": 0.93, "−0.3 to 0 eV": 0.38, "0 to 0.3 eV": 0.3, "0 to 1.5 eV": 0.35}, "shares_at_the_fermi_level_percent": {"Rh 4d": 75, "P 3p": 7, "As 4p": 7, "As 4s": 2, "the rest": 10}, "states_at_the_fermi_level_per_eV_per_atom_of_its_element": {"Rh 4d": 0.36, "As 4s": 0.039, "As 4p": 0.13, "P 3p": 0.13}}, "ground_state": {"method": "r²SCAN", "program": "our DFT code", "energy_above_hull_meV_per_atom": 7, "magnetic_order": "none"}, "notes_on_the_results": {"notes": ["Within 1.5 eV of the Fermi level the density of states, per eV and atom and averaged over about 0.1 eV, is highest (1.53) at −1.00 eV. It stays above half of that from −2.73 to −0.58 eV, which reaches beyond those 1.5 eV. Within 1.5 eV of the Fermi level it is lowest (0.18) at +0.80 eV."]}, "run_times": {"this_property": ["Our DFT code, r²SCAN single point with density of states (6 atoms, 11×11×11 k-mesh, 19×19×19 k-mesh for the density of states): 18 s on 16 vCPUs (AMD EPYC)."]}}